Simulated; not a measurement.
{"formula": "TaNbSe4", "space_group": "P-6m2", "property": "orbital make-up of the electronic states", "method": {"name": "r²SCAN+rVV10, with Löwdin's projections of the states", "program": "our DFT code", "known_error": "In our tests on 61 crystals, our DFT code and VASP agreed within 0.05 eV on a centre and 1 point on a share nine times in ten, but another choice of orbitals often changes a share by 10 to 60% of itself, and typically moves a centre by 0.1 eV, or by 0.3 for an early metal's d and 0.7 for a metal's p."}, "notes": ["Our DFT code projects the states on free atoms' orbitals, made orthogonal by Löwdin's method, and our own script averages over energy, so counts and shares are approximate.", "A shell's centre is the mean energy of the middle 80% of its filled states, over all its element's atoms, and its marks are the means around their 10% and 90% points. Its count includes its share of the bonds, so a formally empty shell has one too.", "Energies are from the Fermi level, and states are counted down to −17 eV. A shell may have gaps between its marks, so its centre is a mean and needn't be a level. Weight in a distant band can pull a mark far out, and the centre too.", "Densities of states are of both spins, and are converged to about 5%, except beside narrow peaks and in dips. Those at the Fermi level are averaged over about 0.1 eV, so beside a steep edge they take in its tail.", "The rest of the states lies in shells that aren't named, such as most elements' outer s, or in no orbital, as between the atoms. Most metals' empty p shells aren't projected on, so their neighbours' counts and shares take in part of that weight.", "These states are calculated without spin–orbit coupling, which would split Se 4p and Ta 5d.", "The remaining notes are on the crystal's structure and ground state.", "r²SCAN+rVV10 can give a metal moments that are too large, or that the real one lacks, and can choose the wrong order."], "caution": "The crystal's structure or ground state is in some doubt; see the notes after the results.", "values": {"filled_shells": {"Ta 5d": {"electrons_per_atom": 3.8, "centre_eV": null, "lower_mark_eV": null, "upper_mark_eV": -0.5}, "Nb 4d": {"electrons_per_atom": 4.0, "centre_eV": null, "lower_mark_eV": null, "upper_mark_eV": -0.7}, "Se 4p": {"electrons_per_atom": 4.3, "centre_eV": -3.06, "lower_mark_eV": -5.1, "upper_mark_eV": -1.3}}, "states_at_the_fermi_level_per_eV_per_atom": 0.32, "mean_states_per_eV_per_atom_in_ranges_from_the_fermi_level": {"−1.5 to 0 eV": 0.49, "−0.3 to 0 eV": 0.23, "0 to 0.3 eV": 0.52, "0 to 1.5 eV": 0.22}, "shares_at_the_fermi_level_percent": {"Ta 5d": 43, "Nb 4d": 29, "Se 4p": 21, "the rest": 6}, "states_at_the_fermi_level_per_eV_per_atom_of_its_element": {"Ta 5d": 0.83, "Nb 4d": 0.56, "Se 4p": 0.1}}, "structure": {"cell": {"a": 3.462, "c": 13.014}, "sites": [["Ta", "1a", 0, 0, 0], ["Nb", "1d", "1/3", "2/3", 0.5], ["Se", "2g", 0, 0, 0.3715], ["Se", "2h", "1/3", "2/3", 0.1278]], "relaxed_in": "r²SCAN+rVV10", "starting_structure": "a calculated one from the Open Quantum Materials Database"}, "ground_state": {"method": "r²SCAN+rVV10", "program": "our DFT code", "energy_above_hull_meV_per_atom": 2, "magnetic_order": "ferromagnetic", "kind_of_order_is_decided_in_this_method": false}, "notes_on_the_results": {"notes": ["Part of Ta 5d lies far down, among the s bands, which pull its lower mark down to −8.7 eV, and can pull its centre too, which comes out at −3.03 eV, so neither is given as a value.", "Part of Nb 4d lies far down, among the s bands, which pull its lower mark down to −8.1 eV, and can pull its centre too, which comes out at −2.90 eV, so neither is given as a value.", "Within 1.5 eV of the Fermi level the density of states, per eV and atom and averaged over about 0.1 eV, is highest (1.11) at the lower end of that range. Within 1.5 eV of the Fermi level it is lowest (0.025) at +1.25 eV.", "The remaining notes are on the crystal's structure and ground state.", "The magnetic order is undecided, since the lowest states are too close to rank with confidence."]}, "run_times": {"this_property": ["Our DFT code, r²SCAN+rVV10 single point with density of states (6 atoms, 432 k-points, 2,420-point k-mesh for the density of states, spin-polarised): 35 s on 16 vCPUs (AMD EPYC)."]}}